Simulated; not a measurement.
{"material": "amorphous SiO₂/largely crystalline HfO₂ with an oxide layer of 75% Sc and 25% La", "family": "dipole layers between amorphous silica and largely crystalline hafnia", "design": {"dopant": "La", "codopant": "Sc", "share": 75}, "added_cations_1e14_per_cm2": {"La": 1.81, "Sc": 5.44}, "method": "Learned potentials made this structure. NEP89 quenched the two films, and PET-MAD relaxed them, and then, with every mass set to 25 u, melted the middle of the stack at 5000 K, held it at 3200 K for 4.5 ps, cooled it to 1400 K in 9 ps and then to 100 K, and relaxed it. r²SCAN at 500 eV (PAW, Γ point, dipole correction) then relaxed it for up to 12 steps, towards 0.12 eV/Å. Atoms tagged 0 stayed where the potentials put them, and those tagged 2 moved as one body. The undoped stacks' and crystalline oxides' values were calculated beforehand in the DFT code, with the same PAW files. A threshold shift is the vacuum step of a blank, which is the same stack with a layer of HfO₂, less this stack's.", "check_against_measurements": "This method missed its check: for six elements, differences between mean shifts were 0.32 V off, where 0.25 was allowed and predicting no change gives 0.44. That supports a large change's direction, and not its size. The other quantities are unchecked. Measured with Sc alone, in other stacks: −0.05 V for a whole film of its oxide, with fixed charge taken out (Adachi et al., ECS Transactions 11(4), 157, 2007).", "limits": "There is no silicon channel, gate metal or fixed charge, and the layer was put at the interface by hand. The potentials have no explicit long-range electrostatics. PET-MAD's energies favour large dipoles more than r²SCAN's do, so it probably exaggerates differences between layers. The slab's free faces can set its gap. The melt's height is fixed by an assumed volume for each oxide, which the added thickness mostly repeats.", "note": "This is one small glass. Its step scatters from glass to glass by 0.6 to 1.2 V, depending on the layer, so only the mean of many is a prediction. A state's shares are as the DFT code divides it among the atoms, and another division would give other shares.", "zero_of_the_shifts": "The blank only adds HfO₂ to HfO₂, which should shift nothing, yet its vacuum step lies 0.26 ± 0.05 V from that of the stack with no layer, for an unknown cause. So the zero of these shifts is unsure by about that much, and those from the blank were mostly more negative than the measured ones.", "threshold_shift_of_all_cells_V": {"mean": -0.344, "standard_error": 0.061, "cells": 128, "mean_from_the_stack_with_no_layer": -0.079}, "r2SCAN": {"vacuum_step_hafnia_less_silica_eV": 0.013, "slab_gap_eV": 4.153, "highest_filled_state_shares": {"Si": 0.0, "O": 0.95, "Hf": 0.05, "La": 0.0, "Sc": 0.0}, "lowest_empty_state_shares": {"Si": 0.01, "O": 0.4, "Hf": 0.21, "La": 0.06, "Sc": 0.32}, "threshold_shift_V": -0.409, "largest_force_left_eV_per_angstrom": 0.074, "dopants": {"La": {"effective_coordination_number": 4.63, "oxygen_bond_angstrom": 2.384, "share_of_its_oxygens_on_Si": 0.5, "share_of_its_oxygens_on_Hf": 0.6}, "Sc": {"effective_coordination_number": 4.93, "oxygen_bond_angstrom": 2.064, "share_of_its_oxygens_on_Si": 0.36, "share_of_its_oxygens_on_Hf": 0.68}}, "Si_O_Si_bridges": 41, "oxygens_on_one_Si": 14, "O_O_bonds": 0}, "structure_from_the_learned_potentials": {"cell_angstrom": [10.5, 10.5, 30.0], "elements": "Si O O Si Si Si Si O O Si Si O Si O O O O O O Si O O Si O O O O Si O Si O Si O O O O O O Si O O O Si O Si O Si Si O Si O Si Si O O Si O O O O O O O Si O Si O O O O O O O O O O Hf O O O O O O Hf Hf O Hf Hf Hf Hf O Hf O O Hf Hf Hf O O O O O O Hf Hf O O O O O O O Hf O O Hf O O O O O Hf O Hf O O O O O O O Hf O Hf O Hf Hf O O O Hf O Hf Hf O La O O O O La O O Sc O O Sc O Sc Sc O O Sc Sc", "tags": "11100111110010101000110110011010100010101011100001110010100110110111010111121121121111111211121121112122112111212211122121112212122112112111221111111111111111111111", "positions_angstrom": [[0.456, 2.726, 12.378], [3.218, 1.776, 9.89], [1.734, 8.013, 12.692], [3.596, 3.694, 6.703], [5.059, 10.08, 8.522], [7.548, 4.482, 12.267], [2.069, 6.483, 12.464], [8.724, 9.527, 14.59], [8.859, 1.56, 15.361], [0.662, 8.253, 17.262], [6.963, 6.134, 8.29], [6.933, 4.547, 8.58], [9.223, 9.665, 10.991], [4.485, 0.013, 5.312], [3.866, 3.662, 13.431], [4.47, 0.942, 7.826], [1.904, 2.194, 11.984], [0.477, 1.61, 7.97], [4.698, 9.013, 7.375], [1.615, 8.083, 7.161], [4.009, 4.172, 10.794], [10.183, 5.757, 9.438], [4.222, 6.594, 6.655], [0.057, 4.013, 11.481], [7.736, 3.625, 10.912], [10.227, 4.294, 7.312], [6.672, 10.283, 8.689], [1.339, 9.596, 12.674], [4.341, 1.086, 12.161], [5.058, 1.201, 6.309], [0.734, 3.118, 13.95], [3.952, 9.093, 5.911], [9.941, 10.43, 9.78], [4.401, 7.62, 5.375], [2.312, 8.982, 5.952], [0.42, 6.954, 7.089], [1.539, 10.393, 14.04], [8.428, 6.353, 7.587], [4.207, 3.025, 9.645], [5.656, 6.439, 7.398], [7.874, 10.354, 11.577], [4.059, 3.789, 8.25], [2.939, 1.129, 11.348], [2.155, 10.214, 11.402], [7.14, 3.222, 9.462], [4.502, 2.638, 5.858], [7.608, 0.792, 7.79], [0.862, 3.185, 7.787], [8.03, 2.126, 8.662], [7.619, 7.202, 11.128], [10.222, 9.595, 12.3], [0.731, 4.846, 10.271], [9.959, 5.845, 7.828], [2.048, 3.235, 6.686], [8.87, 8.118, 10.666], [10.395, 0.1, 8.223], [6.859, 6.814, 9.755], [1.39, 3.783, 9.213], [3.802, 5.15, 6.054], [4.667, 9.718, 10.034], [10.41, 7.156, 18.317], [8.996, 0.065, 7.361], [1.364, 5.667, 13.655], [4.336, 4.647, 12.284], [0.916, 9.347, 7.962], [0.877, 4.556, 14.724], [5.73, 2.503, 9.796], [6.563, 7.899, 12.129], [6.688, 1.162, 6.474], [1.704, 5.916, 11.001], [2.917, 7.122, 7.57], [8.25, 5.957, 12.042], [5.064, 7.729, 18.509], [7.844, 10.106, 18.554], [7.332, 2.816, 17.473], [6.824, 0.372, 24.688], [8.197, 3.66, 15.694], [5.943, 4.958, 12.478], [8.754, 6.149, 23.048], [7.499, 5.579, 15.793], [4.126, 2.861, 20.333], [10.018, 4.108, 22.306], [2.973, 8.084, 20.919], [6.164, 10.387, 19.824], [8.399, 10.157, 16.5], [6.234, 8.102, 15.196], [8.588, 8.21, 19.045], [5.582, 1.954, 16.893], [0.35, 2.525, 21.364], [5.352, 5.949, 23.557], [7.051, 8.637, 20.522], [5.703, 2.452, 21.641], [0.51, 7.622, 15.807], [3.665, 9.54, 23.516], [3.212, 7.428, 19.088], [10.366, 5.985, 21.744], [7.691, 7.727, 22.342], [1.858, 4.173, 15.937], [4.125, 0.264, 20.657], [8.157, 8.14, 16.885], [6.736, 4.95, 24.532], [9.778, 1.686, 12.363], [0.456, 7.65, 22.812], [5.584, 9.991, 23.497], [6.259, 6.772, 16.841], [5.401, 5.168, 17.865], [7.498, 2.815, 22.598], [6.195, 6.394, 21.768], [2.32, 5.846, 18.049], [3.926, 5.707, 20.149], [2.076, 2.612, 22.432], [6.531, 0.237, 16.309], [2.828, 0.684, 22.26], [6.15, 8.019, 23.668], [3.86, 2.844, 17.459], [8.189, 3.339, 19.197], [9.62, 5.052, 19.946], [6.47, 0.404, 21.88], [4.71, 4.236, 22.534], [4.574, 8.963, 13.317], [3.598, 6.68, 24.06], [3.05, 4.309, 21.334], [2.096, 8.638, 17.901], [5.916, 5.849, 19.79], [8.633, 9.406, 22.959], [9.977, 0.94, 22.403], [6.788, 4.182, 20.356], [8.989, 2.536, 24.637], [9.628, 2.057, 19.751], [1.925, 5.775, 22.025], [4.545, 1.426, 23.084], [8.519, 0.666, 13.492], [9.874, 4.917, 15.128], [8.266, 1.065, 23.518], [1.617, 1.027, 20.403], [10.282, 9.374, 21.852], [8.391, 4.192, 23.733], [10.149, 9.515, 19.893], [9.264, 7.525, 20.946], [1.439, 3.835, 19.95], [2.548, 7.808, 22.815], [1.543, 9.739, 22.564], [3.291, 1.503, 19.089], [0.429, 5.02, 18.476], [4.29, 1.147, 15.25], [1.989, 1.579, 15.533], [9.543, 3.932, 17.549], [3.699, 6.164, 12.555], [1.736, 1.242, 17.768], [6.758, 1.788, 19.883], [9.061, 7.156, 14.79], [7.462, 6.539, 18.696], [4.604, 6.199, 15.581], [0.235, 0.57, 18.879], [4.848, 0.512, 18.274], [8.007, 3.635, 13.531], [5.65, 9.868, 11.772], [10.322, 9.73, 17.274], [5.25, 7.166, 13.746], [5.396, 9.91, 14.874], [6.174, 3.062, 15.288], [6.472, 0.584, 13.544], [5.172, 2.208, 13.772], [3.673, 4.888, 16.826]]}, "structure_after_r2SCAN": {"cell_angstrom": [10.5, 10.5, 30.0], "elements": "Si O O Si Si Si Si O O Si Si O Si O O O O O O Si O O Si O O O O Si O Si O Si O O O O O O Si O O O Si O Si O Si Si O Si O Si Si O O Si O O O O O O O Si O Si O O O O O O O O O O Hf O O O O O O Hf Hf O Hf Hf Hf Hf O Hf O O Hf Hf Hf O O O O O O Hf Hf O O O O O O O Hf O O Hf O O O O O Hf O Hf O O O O O O O Hf O Hf O Hf Hf O O O Hf O Hf Hf O La O O O O La O O Sc O O Sc O Sc Sc O O Sc Sc", "tags": "11100111110010101000110110011010100010101011100001110010100110110111010111121121121111111211121121112122112111212211122121112212122112112111221111111111111111111111", "positions_angstrom": [[0.507, 2.844, 12.378], [3.19, 1.826, 9.84], [1.999, 8.141, 12.638], [3.596, 3.694, 6.703], [5.059, 10.08, 8.522], [7.579, 4.442, 12.195], [2.175, 6.599, 12.371], [8.678, 9.971, 14.506], [8.888, 1.914, 15.424], [0.652, 8.612, 17.154], [6.963, 6.134, 8.29], [6.933, 4.547, 8.58], [9.25, 9.72, 11.061], [4.485, 0.013, 5.312], [3.715, 3.857, 13.433], [4.47, 0.942, 7.826], [1.971, 2.368, 11.994], [0.477, 1.61, 7.97], [4.698, 9.013, 7.375], [1.615, 8.083, 7.161], [3.947, 4.225, 10.755], [10.199, 5.791, 9.43], [4.222, 6.594, 6.655], [0.071, 4.116, 11.478], [7.862, 3.61, 10.846], [10.227, 4.294, 7.312], [6.672, 10.283, 8.689], [1.408, 9.666, 12.644], [4.35, 1.278, 12.099], [5.058, 1.201, 6.309], [0.701, 3.322, 13.938], [3.952, 9.093, 5.911], [9.94, 10.43, 9.784], [4.401, 7.62, 5.375], [2.312, 8.982, 5.952], [0.42, 6.954, 7.089], [1.6, 10.503, 13.992], [8.428, 6.353, 7.587], [4.205, 3.055, 9.65], [5.656, 6.439, 7.398], [7.956, 10.504, 11.661], [4.059, 3.789, 8.25], [2.932, 1.252, 11.329], [2.132, 10.362, 11.363], [7.151, 3.225, 9.451], [4.502, 2.638, 5.858], [7.608, 0.792, 7.79], [0.862, 3.185, 7.787], [8.03, 2.126, 8.662], [7.529, 7.259, 11.128], [10.33, 9.433, 12.258], [0.769, 4.899, 10.25], [9.959, 5.845, 7.828], [2.048, 3.235, 6.686], [8.756, 8.205, 10.698], [10.395, 0.1, 8.223], [6.815, 6.823, 9.745], [1.39, 3.783, 9.213], [3.802, 5.15, 6.054], [4.667, 9.77, 10.041], [10.406, 7.539, 18.229], [8.996, 0.065, 7.361], [1.448, 5.829, 13.571], [4.305, 4.71, 12.232], [0.916, 9.347, 7.962], [0.823, 4.808, 14.654], [5.735, 2.546, 9.832], [6.482, 7.979, 12.121], [6.688, 1.162, 6.474], [1.753, 6.0, 10.932], [2.917, 7.122, 7.57], [8.12, 5.98, 12.027], [5.048, 8.13, 18.394], [7.86, 10.503, 18.478], [7.272, 3.25, 17.421], [6.813, 0.784, 24.61], [8.194, 4.013, 15.67], [5.938, 4.611, 12.414], [8.742, 6.561, 22.97], [7.442, 5.916, 15.666], [4.137, 3.291, 20.241], [10.007, 4.52, 22.228], [2.952, 8.5, 20.828], [6.191, 10.806, 19.762], [8.397, 10.549, 16.439], [6.222, 8.422, 15.129], [8.582, 8.592, 18.961], [5.566, 2.328, 16.804], [0.34, 2.94, 21.283], [5.34, 6.361, 23.479], [7.043, 9.035, 20.431], [5.686, 2.868, 21.568], [0.46, 7.972, 15.703], [3.653, 9.952, 23.438], [3.211, 7.828, 18.999], [10.354, 6.398, 21.674], [7.679, 8.139, 22.264], [1.715, 4.51, 15.956], [4.139, 0.704, 20.586], [8.147, 8.509, 16.806], [6.725, 5.362, 24.453], [9.952, 1.671, 12.34], [0.445, 8.062, 22.734], [5.573, 10.403, 23.419], [6.244, 7.116, 16.78], [5.348, 5.549, 17.8], [7.486, 3.227, 22.52], [6.185, 6.807, 21.689], [2.311, 6.234, 17.991], [3.908, 6.13, 20.08], [2.064, 3.024, 22.354], [6.521, 0.607, 16.23], [2.817, 1.096, 22.182], [6.138, 8.431, 23.59], [3.85, 3.224, 17.378], [8.179, 3.747, 19.13], [9.642, 5.441, 19.849], [6.458, 0.816, 21.802], [4.698, 4.648, 22.456], [4.565, 9.276, 13.281], [3.586, 7.092, 23.982], [3.037, 4.72, 21.257], [2.106, 8.987, 17.747], [5.893, 6.244, 19.731], [8.621, 9.818, 22.881], [9.965, 1.352, 22.325], [6.78, 4.594, 20.286], [8.977, 2.948, 24.559], [9.647, 2.474, 19.644], [1.913, 6.187, 21.947], [4.533, 1.838, 23.006], [8.425, 1.165, 13.492], [9.803, 5.234, 14.918], [8.255, 1.477, 23.44], [1.619, 1.436, 20.328], [10.274, 9.784, 21.785], [8.379, 4.604, 23.655], [10.147, 9.903, 19.822], [9.248, 7.917, 20.864], [1.459, 4.217, 19.852], [2.536, 8.22, 22.737], [1.531, 10.151, 22.486], [3.297, 1.918, 19.013], [0.435, 5.396, 18.364], [4.274, 1.471, 15.193], [1.964, 1.758, 15.44], [9.497, 4.343, 17.442], [3.818, 6.277, 12.431], [1.762, 1.56, 17.692], [6.814, 2.198, 19.831], [8.992, 7.573, 14.69], [7.438, 6.91, 18.617], [4.534, 6.541, 15.511], [0.241, 0.952, 18.812], [4.881, 0.934, 18.222], [8.113, 3.56, 13.43], [5.684, 10.07, 11.756], [10.322, 10.086, 17.199], [5.137, 7.476, 13.751], [5.374, 10.232, 14.847], [6.2, 3.369, 15.172], [6.409, 0.872, 13.466], [5.16, 2.508, 13.682], [3.612, 5.237, 16.764]]}, "run_times": ["melt and quench of 2 cells with the learned potential PET-MAD, 64 runs (164 atoms): 1,986 to 5,424 s each on 4 vCPUs (AMD EPYC, Intel Xeon).", "r²SCAN relaxation, 128 runs (164 atoms): 110 to 802 s each on 16 vCPUs (AMD EPYC, Intel Xeon).", "HSE06 single point, 4 runs (164 atoms): 373 to 626 s each on 16 vCPUs (AMD EPYC, Intel Xeon)."]}